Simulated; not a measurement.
{"material": "amorphous Y₀.₆Al₀.₄O₁.₅ on InGaAs₂", "family": "amorphous insulators on silicon, germanium and other cubic channels", "design": {"channel": "InGaAs2", "host": "Y", "guest": "Al", "share": 0.4, "nitrogen": 0}, "what": "one cell of amorphous Y₀.₆Al₀.₄O₁.₅", "formula": "Al17Y25O63", "method": "Quenched from the melt with the learned potential PET-MAD, which also gave the vibrations, and relaxed with its cell in r²SCAN (our DFT code). The gap with vibrations is from one snapshot, so its difference from the gap at rest is noisy. A gap is at Γ. It passes over one filled level for every 20 anions, and up to as many empty ones that are spread over fewer than ten atoms. The optical permittivity is from r²SCAN in VASP.", "check_against_measurements": {"summary": "This method failed its check, against internal photoemission from one group on 12 channels and photoemission from seven groups on silicon. Between channels, a change in the insulator's conduction edge over the channel's valence edge was 0.68 eV off (root mean square), where 0.5 was allowed and predicting no change gives 0.70. A change of insulator was 0.69 eV off for electrons, against 0.64, and 0.87 for holes, against 0.92. Without silica, both were about twice as far off as predicting no change. Against internal photoemission, the conduction edges of insulators other than silica lay 0.5 eV too low on silicon, on average, and 0.5 eV too high on germanium. Barriers for holes were 0.7 eV too high on average, and Al₂O₃'s and HfO₂'s on silicon 0.9 to 2.3 eV too high. Nine of the alloy channels weren't compared, SiGe among them. The channel's gap, which the barrier for electrons subtracts, is unchecked, as are the density, the permittivity and the bonds.", "properties": {}}, "caveats": ["By our own rule, a cell is partly crystallised if its cations' strongest Bragg peak is over half a perfect crystal's. Glassy ones have 0.15 to 0.4 of it, and some lie between.", "The hybrid's gaps of these glasses can miss those of real films by about 2 eV either way. Silica's is 9.9 eV against a measured 8.9 (Afanas'ev and Stesmans, 2000)."], "quench_ps": 13.8, "partly_crystallised": false, "density_g_cm3": 4.393, "optical_permittivity_zz": 3.42, "gap_ev": {"r2scan": 4.362, "hse06": 5.376, "dielectric_dependent_pbe0": 6.511, "dielectric_dependent_pbe0_with_vibrations": 6.066}, "cations": {"Al": {"anions_around": 4.294, "median_bond_angstrom": 1.782}, "Y": {"anions_around": 6.88, "median_bond_angstrom": 2.318}}, "largest_force_left_ev_angstrom": 0.017, "structure_from_learned_potential": {"lattice_angstrom": [[11.261, 0.0, 0.0], [0.0, 11.261, 0.0], [0.0, 0.0, 11.261]], "sites_fractional": [["O", 0.392, 0.6024, 0.5432], ["Al", 0.2735, 0.8633, 0.2368], ["Y", 0.4252, 0.3851, 0.2302], ["Y", 0.5705, 0.5777, 0.4409], ["Al", 0.3258, 0.4684, 0.4934], ["Al", 0.0728, 0.0547, 0.2031], ["O", 0.3347, 0.4827, 0.0703], ["O", 0.257, 0.4658, 0.3507], ["O", 0.4603, 0.0696, 0.0447], ["O", 0.5171, 0.9879, 0.5172], ["O", 0.2836, 0.2609, 0.1759], ["O", 0.5358, 0.5812, 0.9578], ["Y", 0.3374, 0.8039, 0.5615], ["Y", 0.4483, 0.0204, 0.3456], ["O", 0.8514, 0.7433, 0.5656], ["Y", 0.2261, 0.285, 0.7604], ["Al", 0.4905, 0.1201, 0.8899], ["Y", 0.9885, 0.0112, 0.9311], ["Al", 0.7293, 0.8199, 0.8895], ["Al", 0.6007, 0.0844, 0.6053], ["O", 0.7509, 0.2667, 0.72], ["O", 0.318, 0.4682, 0.8221], ["O", 0.0598, 0.1535, 0.0805], ["O", 0.2036, 0.9798, 0.1563], ["O", 0.2466, 0.712, 0.2326], ["Al", 0.6281, 0.8382, 0.2773], ["Y", 0.8152, 0.3528, 0.3794], ["O", 0.5142, 0.2121, 0.3095], ["O", 0.1429, 0.8645, 0.8891], ["Y", 0.1349, 0.3217, 0.2815], ["O", 0.523, 0.554, 0.2487], ["O", 0.6359, 0.644, 0.6166], ["Y", 0.9649, 0.7027, 0.9208], ["O", 0.5492, 0.0674, 0.7522], ["O", 0.28, 0.9152, 0.3874], ["Y", 0.4195, 0.6578, 0.1262], ["O", 0.7435, 0.0415, 0.5585], ["Y", 0.8926, 0.1216, 0.6646], ["Y", 0.6783, 0.8322, 0.5556], ["O", 0.2274, 0.4113, 0.5964], ["O", 0.9584, 0.9629, 0.7545], ["O", 0.7891, 0.491, 0.248], ["O", 0.0847, 0.1407, 0.3308], ["Y", 0.0094, 0.8346, 0.6174], ["Y", 0.9714, 0.3149, 0.0056], ["O", 0.949, 0.9661, 0.2118], ["O", 0.8838, 0.1713, 0.8891], ["O", 0.0005, 0.6771, 0.7403], ["O", 0.3587, 0.7777, 0.986], ["Y", 0.1367, 0.6218, 0.3633], ["Y", 0.6296, 0.1708, 0.1519], ["O", 0.7877, 0.1997, 0.263], ["O", 0.2203, 0.9449, 0.6482], ["O", 0.093, 0.216, 0.6259], ["Y", 0.154, 0.5718, 0.6922], ["Al", 0.9276, 0.54, 0.1991], ["O", 0.6156, 0.9941, 0.2463], ["Al", 0.4456, 0.9088, 0.0205], ["Y", 0.8603, 0.7962, 0.1886], ["O", 0.4242, 0.8707, 0.1816], ["O", 0.9873, 0.9948, 0.5084], ["O", 0.7085, 0.4376, 0.5224], ["Y", 0.4852, 0.6175, 0.7465], ["O", 0.5697, 0.3596, 0.105], ["O", 0.9847, 0.4535, 0.6612], ["O", 0.5636, 0.4294, 0.7437], ["O", 0.778, 0.6732, 0.8554], ["O", 0.0234, 0.4237, 0.1607], ["O", 0.3363, 0.1685, 0.4617], ["O", 0.9766, 0.6638, 0.2785], ["Al", 0.2318, 0.4831, 0.9548], ["Y", 0.824, 0.5909, 0.6722], ["Al", 0.0162, 0.3424, 0.5565], ["Y", 0.4903, 0.3926, 0.9253], ["O", 0.1375, 0.3607, 0.9211], ["O", 0.3821, 0.9722, 0.8635], ["O", 0.7922, 0.3851, 0.9626], ["O", 0.7698, 0.8595, 0.3522], ["O", 0.1544, 0.7027, 0.5355], ["O", 0.3777, 0.2295, 0.881], ["O", 0.458, 0.4024, 0.4441], ["O", 0.5678, 0.2326, 0.5689], ["O", 0.1682, 0.1036, 0.8558], ["Al", 0.7521, 0.2609, 0.8747], ["Al", 0.2426, 0.7434, 0.8934], ["Al", 0.466, 0.2495, 0.4545], ["Y", 0.1677, 0.0743, 0.4988], ["O", 0.5816, 0.8729, 0.9404], ["O", 0.4848, 0.8107, 0.6856], ["O", 0.2892, 0.7072, 0.7501], ["O", 0.0165, 0.4166, 0.4133], ["O", 0.8572, 0.8633, 0.9809], ["O", 0.8828, 0.6175, 0.0721], ["Al", 0.5401, 0.9118, 0.7866], ["Al", 0.2315, 0.9706, 0.8022], ["O", 0.1539, 0.6185, 0.9364], ["O", 0.5494, 0.7736, 0.399], ["Al", 0.6475, 0.351, 0.6392], ["Y", 0.8482, 0.0429, 0.3767], ["Y", 0.2648, 0.143, 0.0336], ["Y", 0.6897, 0.5411, 0.0813], ["O", 0.8976, 0.2411, 0.5098], ["O", 0.6192, 0.2045, 0.9343], ["O", 0.6695, 0.7416, 0.1598], ["O", 0.6957, 0.8837, 0.7514]]}, "structure_after_r2scan": {"lattice_angstrom": [[10.981, -0.043, 0.182], [-0.043, 11.485, -0.085], [0.182, -0.085, 11.061]], "sites_fractional": [["O", 0.4096, 0.5996, 0.5463], ["Al", 0.2814, 0.8598, 0.2397], ["Y", 0.4236, 0.3898, 0.2287], ["Y", 0.5974, 0.5704, 0.4238], ["Al", 0.3476, 0.4655, 0.497], ["Al", 0.0809, 0.0413, 0.2054], ["O", 0.3286, 0.4889, 0.0794], ["O", 0.267, 0.4682, 0.3588], ["O", 0.4484, 0.0736, 0.0428], ["O", 0.4774, 0.0754, 0.4749], ["O", 0.2854, 0.2473, 0.1898], ["O", 0.5324, 0.5856, 0.9563], ["Y", 0.3558, 0.7969, 0.5279], ["Y", 0.4147, 0.0663, 0.2813], ["O", 0.8663, 0.7401, 0.5496], ["Y", 0.1924, 0.291, 0.7677], ["Al", 0.4851, 0.1238, 0.8812], ["Y", 0.9847, 0.0023, 0.9333], ["Al", 0.7264, 0.8194, 0.8843], ["Al", 0.5847, 0.0974, 0.5854], ["O", 0.7673, 0.2758, 0.723], ["O", 0.2913, 0.4594, 0.8351], ["O", 0.0583, 0.1282, 0.0801], ["O", 0.2239, 0.9821, 0.1621], ["O", 0.2609, 0.7123, 0.2516], ["Al", 0.6012, 0.8602, 0.2699], ["Y", 0.842, 0.3562, 0.3727], ["O", 0.5223, 0.2292, 0.2933], ["O", 0.138, 0.8542, 0.8819], ["Y", 0.1562, 0.3056, 0.3329], ["O", 0.5283, 0.5525, 0.24], ["O", 0.6483, 0.6514, 0.6007], ["Y", 0.9571, 0.6922, 0.9158], ["O", 0.5454, 0.0687, 0.7375], ["O", 0.2826, 0.9275, 0.3848], ["Y", 0.4324, 0.6651, 0.1238], ["O", 0.7259, 0.0371, 0.5445], ["Y", 0.88, 0.0981, 0.6628], ["Y", 0.6924, 0.8329, 0.5435], ["O", 0.2546, 0.403, 0.6054], ["O", 0.9553, 0.9519, 0.7529], ["O", 0.7704, 0.5094, 0.2746], ["O", 0.0745, 0.1282, 0.335], ["Y", 0.0253, 0.8271, 0.6175], ["Y", 0.9532, 0.2891, 0.0613], ["O", 0.9554, 0.9511, 0.2104], ["O", 0.8784, 0.1595, 0.904], ["O", 0.005, 0.6621, 0.7309], ["O", 0.3388, 0.7898, 0.0078], ["Y", 0.1354, 0.6114, 0.3633], ["Y", 0.6426, 0.1843, 0.1362], ["O", 0.8187, 0.2144, 0.2297], ["O", 0.2241, 0.9321, 0.6409], ["O", 0.0839, 0.1993, 0.625], ["Y", 0.1749, 0.5632, 0.6943], ["Al", 0.9155, 0.5449, 0.2082], ["O", 0.6125, 0.0158, 0.2334], ["Al", 0.4374, 0.9147, 0.0157], ["Y", 0.8473, 0.7929, 0.1906], ["O", 0.4392, 0.8758, 0.1856], ["O", 0.9819, 0.9869, 0.5098], ["O", 0.7388, 0.4443, 0.531], ["Y", 0.5034, 0.6317, 0.7391], ["O", 0.5617, 0.3637, 0.0866], ["O", 0.026, 0.4133, 0.713], ["O", 0.5739, 0.4443, 0.7417], ["O", 0.7687, 0.6743, 0.841], ["O", 0.9995, 0.4149, 0.2136], ["O", 0.3037, 0.2132, 0.4323], ["O", 0.9753, 0.6676, 0.2768], ["Al", 0.2126, 0.4779, 0.9764], ["Y", 0.8264, 0.593, 0.6579], ["Al", 0.0003, 0.326, 0.5837], ["Y", 0.4727, 0.4019, 0.9135], ["O", 0.1335, 0.3409, 0.9719], ["O", 0.3842, 0.9677, 0.8578], ["O", 0.7922, 0.3697, 0.986], ["O", 0.7537, 0.8742, 0.3463], ["O", 0.1697, 0.6955, 0.5318], ["O", 0.3722, 0.2315, 0.8708], ["O", 0.4796, 0.4004, 0.4373], ["O", 0.5746, 0.2488, 0.5708], ["O", 0.1642, 0.0922, 0.8498], ["Al", 0.7599, 0.2593, 0.8784], ["Al", 0.2385, 0.7373, 0.9042], ["Al", 0.4672, 0.2407, 0.4513], ["Y", 0.1735, 0.0648, 0.5019], ["O", 0.5738, 0.8683, 0.9319], ["O", 0.4941, 0.8263, 0.6612], ["O", 0.3066, 0.6957, 0.7666], ["O", 0.0218, 0.417, 0.4553], ["O", 0.8522, 0.8517, 0.9817], ["O", 0.8736, 0.6052, 0.0724], ["Al", 0.5416, 0.9178, 0.7766], ["Al", 0.2319, 0.9616, 0.7972], ["O", 0.1436, 0.6164, 0.9527], ["O", 0.5361, 0.7854, 0.4034], ["Al", 0.6618, 0.3564, 0.6412], ["Y", 0.8539, 0.0491, 0.3687], ["Y", 0.2521, 0.1602, 0.0241], ["Y", 0.6805, 0.5287, 0.0826], ["O", 0.8875, 0.2302, 0.5075], ["O", 0.6193, 0.1981, 0.9258], ["O", 0.6516, 0.749, 0.1611], ["O", 0.7038, 0.8898, 0.7468]]}, "run_times": ["r²SCAN and HSE06 on the channel's crystal in our DFT code (8 atoms): 279 s on 16 vCPUs (AMD EPYC).", "melt, quench and vibrations of the glass with PET-MAD, 6 runs (105 atoms): 1,989 to 2,184 s each on 4 vCPUs (AMD EPYC).", "r²SCAN relaxation of the glass in our DFT code, 6 runs (105 atoms): 94 to 702 s each on 16 vCPUs (AMD EPYC, Intel Xeon).", "levels of the glass in our DFT code, once with HSE06 and twice with dielectric-dependent PBE0, 6 runs (105 atoms): 182 to 399 s each on 16 vCPUs (AMD EPYC, Intel Xeon).", "melt and quench of the insulator on the channel with PET-MAD, 10 runs (250 atoms): 580 to 1,477 s each on 16 vCPUs (AMD EPYC, Intel Xeon).", "r²SCAN relaxation of the stack in our DFT code, 10 runs (250 atoms): 244 to 751 s each on 16 vCPUs (AMD EPYC, Intel Xeon)."]}